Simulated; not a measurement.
{"formula": "Ba4GaGe3", "space_group": "Pmm2", "property": "magnetic moments under pressure", "method": {"name": "r²SCAN, from cells of slightly less and more volume with the shape and atoms relaxed, at 0 K", "program": "dft", "known_error": "In our tests of r²SCAN on three strongly magnetic metals, the net moment's fall with pressure was within 12% of the measured one in two of them, but three times too small in YFe₂, and in 29 crystals whose d ln m/d ln V was 1 or more, another meta-GGA found no magnetic order in half, and typically differed by a factor of two in the rest."}, "caution": "The crystal's structure or ground state is in some doubt; see the notes after the results.", "structure": {"cell": {"a": 4.342, "b": 5.049, "c": 12.304}, "sites": [["Ba", "1a", 0, 0, 0], ["Ba", "1b", 0, 0.5, 0.4893], ["Ba", "1c", 0.5, 0, 0.2679], ["Ba", "1d", 0.5, 0.5, 0.7711], ["Ga", "1a", 0, 0, 0.6917], ["Ge", "1b", 0, 0.5, 0.1958], ["Ge", "1c", 0.5, 0, 0.5674], ["Ge", "1d", 0.5, 0.5, 0.071]], "relaxed_in": "r²SCAN", "starting_structure": "a calculated one from the Alexandria database"}, "values": {"log_moment_slope_with_log_volume": -0.42, "hydrostatic_bulk_modulus_GPa": 30.1}, "ground_state": {"method": "r²SCAN", "program": "dft", "energy_above_hull_meV_per_atom": 21, "magnetic_order": "ferromagnetic", "kind_of_order_is_decided_in_this_method": false}, "notes_on_the_results": {"notes": ["With 2% less and more volume (steps of 0.02 in ln V), and the shape and atoms relaxed, in the same magnetic order, the pressure changes by +0.63 and −0.57 GPa, which is a bulk modulus of 30.1 GPa. Each 1% of volume changes a by 0.33%, b by 0.22% and c by 0.46%.", "The integral of the spin density's size, which is 0.08 μB per atom, changes by +0.70% when squeezed and by −0.97% when stretched, so d ln m/d ln V is −0.42. The net moment changes by +0.006 and −0.007 μB per formula unit.", "The remaining notes are on the crystal's structure and ground state.", "The magnetic order is undecided, since no order with opposed spins was tried. DFT often gives a metal weak moments that the real one lacks, so this one's may not be real."]}, "run_times": {"this_property": ["r²SCAN relaxation in a fixed cell, 8 runs (8 atoms, 336 k-points, spin-polarised): from 26 s (1 step) to 66 s (4 steps) on 16 vCPUs (AMD EPYC), summing to 6.6 min."]}}